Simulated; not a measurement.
{"formula": "MgZn", "space_group": "Pm-3m", "property": "optical response and colour of a metal", "method": {"name": "r²SCAN", "program": "dft", "known_error": "In our tests on 21 metals, its reflectance near 633 nm missed the measured one by 4 percentage points in the median, but by 19 to 28 in copper, TiN and AuAl₂, and in an earlier test by 38 in VN."}, "notes": ["The spectrum is that of independent particles, without local fields or spin–orbit coupling. The free electrons' damping isn't calculated, but taken as 0.1 eV. The transitions between bands are smeared by 0.1 eV, and their lifetimes, which would smooth peaks and dips, are left out.", "A reflectance is a flat surface's at normal incidence, and the colour is that of its mirror reflection in daylight. They and ε are means over polarisations. The film is free-standing and has that mean ε, and the sunlight is AM1.5G. The sphere is far smaller than the wavelength, and a value for a range is a mean over photon energy. The dip is the lowest clear local minimum from 390 to 750 nm, and its place is only rough.", "The lowest plasmon is taken as the first energy at which ε₁ rises through zero with an ε₂ under 2, or under 5 if that zero is sharp. The strongest peak of energy loss can lie far higher. Over 8 eV ε₁ often grazes zero, so the plasmon can be many eV wide, and another zero could have counted. Its energy hasn't been tested against measurement."], "structure": {"cell": {"a": 3.262}, "sites": [["Mg", "1a", 0, 0, 0], ["Zn", "1b", 0.5, 0.5, 0.5]], "relaxed_in": "r²SCAN", "starting_structure": "a calculated one from the Alexandria database"}, "values": {"unscreened_plasma_energy_of_free_electrons_eV": 9.08, "lowest_plasmon_eV": 11.66, "interband_onset_eV": null, "reflectance_percent": {"450 nm": 79, "550 nm": 76, "633 nm": 91, "650 nm": 92}, "permittivity_at_633_nm": {"ε1": -28, "ε2": 7.2}, "dip_in_reflectance": {"wavelength_nm": 520, "reflectance_percent": 72}, "interband_ε2": {"0.5 eV": 30, "0.75 eV": 71, "1 eV": 103, "1.25 eV": 32, "1.5 eV": 15, "2 eV": 5.8, "3 eV": 7.0, "5 eV": 1.3}, "plasmonic_quality_−ε1/ε2_at_633_nm": 3.8, "colour_CIELAB": {"L*": 92, "a*": 9, "b*": 1, "C*": 10}, "sunlight_absorbed_by_an_opaque_piece_percent": 13, "daylight_through_a_10_nm_film_percent": 26, "absorption_of_a_small_sphere_in_water_um2_per_um3": {"400 to 700 nm": 8.2, "700 to 1350 nm": 0.8}, "mean_interband_ε2_from_800_to_2500_nm": 56}, "ground_state": {"method": "r²SCAN", "program": "dft", "energy_above_hull_meV_per_atom": 55, "magnetic_order": "none"}, "notes_on_the_results": {"notes": ["With the transitions between bands, the lowest plasmon lies at 11.66 eV, where the mean ε₁ rises through zero and ε₂, with the free electrons' part, is 0.39.", "Up to 8 eV, the mean ε₂ of the transitions between bands has local peaks of 120 at 0.9 eV and 15 at 2.6 eV. It is already over 1 at 0.3 eV, the lowest energy that is looked at, so no onset is given. A clear window, in which it stays under 1 just above the plasmon, is looked for only where the plasmon lies under 5 eV.", "Between 0.5 and 5 eV, a small sphere of it in water absorbs with its most prominent peak at 2.32 eV, where its cross-section for each volume is 12 μm² per μm³ and ε is −14 + 12i. By 5 eV that cross-section has risen further, to 112. The sphere's plasmon needs ε₁ near −3.5 and a small ε₂.", "The remaining notes are on the crystal's structure and ground state.", "The crystal's relaxation began in space group P4/mmm with 2 atoms in the primitive cell, and ended within 0.03 Å of the higher symmetry of space group Pm-3m.", "Another structure of this formula, one built by analogy with a form of MgCo, in space group Fd-3m, lies 53 meV per atom below the crystal."]}, "run_times": {"this_property": ["r²SCAN single point with independent-particle optics (2 atoms, 1,694 k-points, 847-point k-mesh for the optics, 24 bands, k·p interpolation between the k-points): 19 s on 4 vCPUs (Intel Xeon)."]}}